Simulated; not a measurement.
{"formula": "La3Al2Ge2", "space_group": "C2/m", "property": "optical response and colour of a metal", "method": {"name": "r²SCAN", "program": "dft", "known_error": "In our tests on 21 metals, its reflectance near 633 nm missed the measured one by 4 percentage points in the median, but by 19 to 28 in copper, TiN and AuAl₂, and in an earlier test by 38 in VN."}, "notes": ["The spectrum is that of independent particles, without local fields or spin–orbit coupling. The free electrons' damping isn't calculated, but taken as 0.1 eV. The transitions between bands are smeared by 0.1 eV, and their lifetimes, which would smooth peaks and dips, are left out.", "A reflectance is a flat surface's at normal incidence, and the colour is that of its mirror reflection in daylight. They and ε are means over polarisations. The film is free-standing and has that mean ε, and the sunlight is AM1.5G. The sphere is far smaller than the wavelength, and a value for a range is a mean over photon energy.", "r²SCAN misplaces the f levels of La, so the transitions from or to them are unreliable.", "The lowest plasmon is taken as the first energy at which ε₁ rises through zero with an ε₂ under 2, or under 5 if that zero is sharp. The strongest peak of energy loss can lie far higher. Over 8 eV ε₁ often grazes zero, so the plasmon can be many eV wide, and another zero could have counted. Its energy hasn't been tested against measurement."], "caution": "The crystal's structure or ground state is in some doubt; see the notes after the results.", "structure": {"cell": {"a": 11.385, "b": 4.415, "c": 8.394, "beta": 117.83}, "sites": [["La", "2a", 0, 0, 0], ["La", "4i", 0.1594, 0, 0.6184], ["Al", "4i", 0.3098, 0, 0.07], ["Ge", "4i", 0.4552, 0, 0.6917]], "relaxed_in": "r²SCAN", "starting_structure": "a calculated one from the Alexandria database"}, "values": {"unscreened_plasma_energy_of_free_electrons_eV": 2.56, "least_unscreened_plasma_energy_over_polarisations_eV": 2.43, "polarisation_of_plasmon_and_onset": "none, as they are those of the mean ε", "lowest_plasmon_eV": 13.19, "interband_onset_eV": null, "reflectance_percent": {"450 nm": 45, "550 nm": 48, "633 nm": 50, "650 nm": 50}, "permittivity_at_633_nm": {"ε1": 5.2, "ε2": 19}, "interband_ε2": {"0.5 eV": 39, "0.75 eV": 30, "1 eV": 21, "1.25 eV": 18, "1.5 eV": 19, "2 eV": 19, "3 eV": 14, "5 eV": 8.4}, "colour_CIELAB": {"L*": 75, "a*": -1, "b*": 3, "C*": 3}, "sunlight_absorbed_by_an_opaque_piece_percent": 50, "daylight_through_a_10_nm_film_percent": 25, "width_of_hyperbolic_range_eV": 0.0, "absorption_of_a_small_sphere_in_water_um2_per_um3": {"400 to 700 nm": 15, "700 to 1350 nm": 5.7}, "mean_interband_ε2_from_800_to_2500_nm": 24}, "ground_state": {"method": "r²SCAN", "program": "dft", "energy_above_hull_meV_per_atom": 50, "magnetic_order": "none"}, "notes_on_the_results": {"notes": ["The free electrons' plasma energy is 2.56 eV (2.7 nearly perpendicular to the ab plane, 2.6 along b and 2.4 at 5° from a). The mean ε₁ first rises through zero at 0.43 eV, but with an ε₂ of 48 that is too damped to count as a plasmon. The lowest zero that is sharp, or has little loss, is the plasmon at 13.19 eV.", "The mean ε₂ of the transitions between bands is already over 1 at 0.3 eV, the lowest energy that is looked at, so no onset is given. A clear window, in which it stays under 1 just above the plasmon, is looked for only where the plasmon lies under 5 eV.", "At 633 nm, depending on the polarisation, the reflectance runs from 48 to 53%, a contrast of 6 points by the unrounded values.", "The absorption of a small sphere of it in water has no strong, clear peak between 0.5 and 5 eV, but rises to 58 μm² per μm³ by 5 eV. The sphere's plasmon needs ε₁ near −3.5 and a small ε₂.", "From 2.44 eV to 4.28 eV, ε₁ is negative for one polarisation and positive for another, and that is the widest of several such stretches. But to count as hyperbolic it has to be larger in size than ε₂ in both, and no such range is 0.05 eV wide. Within that stretch it comes nearest at 3.23 eV, where ε is −4.0 + 17i nearly perpendicular to the bc plane and 2.3 + 10i at 8° from c.", "The remaining notes are on the crystal's structure and ground state.", "The crystal lies 50 meV per atom above another structure of this formula, one from our own calculations in space group Immm."]}, "run_times": {"this_property": ["r²SCAN single point with independent-particle optics (7 atoms, 384 k-points, 96-point k-mesh for the optics, 122 bands, k·p interpolation between the k-points): 3.0 min on 4 vCPUs (Intel Xeon)."]}}